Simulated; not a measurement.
{"material": "KNbO₃/LaGaO₃ on KNbO₃(001)", "family": "junctions of perovskite oxides", "design": {"substrate": "KNbO3", "face": "001", "first": "KNbO3", "second": "LaGaO3"}, "junction": "KNbO₃/LaGaO₃ on KNbO₃(001)", "structure": "perovskite", "substrate": "KNbO₃", "face": "(001)", "method": {"program": "dft", "version": "0.2.0 for most permittivities and relaxations of superlattices", "settings": "PAW at 520 eV. Each layer is relaxed in r²SCAN as a strained bulk crystal. Its band edges are those of a dielectric-dependent hybrid, which is PBE0 with its share of exact exchange set once to the inverse of the layer's electronic permittivity in r²SCAN. r²SCAN adds the shifts from a finer k-mesh and from spin–orbit coupling. The potentials at the atoms of an r²SCAN superlattice line up the two layers, whose middles are held while the interfaces relax, and the barriers are the mean of its two interfaces'."}, "check_against_measurements": {"summary": "The barrier for holes was compared with five measured junctions (Schafranek et al., 2011; Treske et al., 2015; Baniecki et al., 2017; Kim et al., 2019; Hoffmann et al., 2026), which are too few for a verdict. Two of the five are photoemission values that their authors think 0.3 and 0.4 eV too small, and two more junctions were left out since laboratories disagree. Its mean error was 0.58 eV in a value, more than the measured values' mean size of 0.34 eV, and 0.43 eV in a change between two junctions, which beats predicting no change (0.73 eV) only through one of the five. Two barriers calculated as 1.1 eV were measured as 0.16 and 0.30 eV, and one calculated as −0.54 eV as 0.15 eV. HSE06, which hadn't been chosen beforehand, did better on the same five, with 0.37 eV in a value and 0.16 eV in a change. The barrier for electrons did worse than predicting no change, with a mean error of 1.2 eV on six junctions, whose values were derived from valence offsets and gaps, or from tunnelling fits that their authors call underestimates (Kim et al., 2017 and 2019; Cho et al., 2021). Alloys and the gaps are unchecked.", "properties": {"barrier for holes": {"bar": "missed, with too few cases, an error in a change of 0.43 eV, against a bar of 0.35 and 0.73 for predicting no change, and an error in a value of 0.58 eV, against a bar of 0.17", "least_change_taken_as_resolved": "0.75 eV"}}, "failed": {"barrier for electrons": "an error in a change of 0.83 eV, against a bar of 0.13 and 0.27 for predicting no change"}}, "warnings": "An alloy is one small ordered cell, the interfaces are undoped, and the atoms don't vibrate. Whether a layer could be grown, or would relax its strain, separate or take another structure, is untested. Each bulk layer keeps a centre of inversion, so a ferroelectric is calculated unpolarised. The superlattice's free planes can polarise. In five junctions with a titanate, barring their moves in the plane changed the r²SCAN line-up by up to 0.05 eV. Relaxed in the DFT code's r²SCAN, eleven alloys' lattice constants lay from 0.1% below to 0.8% above the interpolated ones, so an alloy's strains can be out by that much. Two B cations in equal amounts are in rock-salt order, whose gap may be far from a random alloy's. The layers share an AO plane at one interface and a BO₂ plane at the other, and the barriers are the mean of the two. Those planes leave no charge even where the cations' valences differ, so any electron gas is left out.", "definitions": "The barrier for electrons is the second layer's conduction edge less the first's, and that for holes is the first's valence edge less the second's. Of the four methods, the last is the result, and the only one that the check against measurements speaks of. The substrate only sets the lattice in the plane. Strain is positive under tension, against a lattice that in an alloy is interpolated linearly between calculated ones.", "barriers_from_the_first_layer_into_the_second_eV": {"r²SCAN": {"electrons": 2.238, "holes": -0.141}, "HSE06": {"electrons": 2.323, "holes": -0.087}, "dielectric-dependent hybrid": {"electrons": 2.36, "holes": 0.147}, "that hybrid with spin–orbit coupling": {"electrons": 2.402, "holes": 0.151}}, "calculated_alignment": "straddling (type I)", "layers": [{"material": "KNbO₃", "is_an_ordered_model_of_an_alloy": false, "strains_along_the_cell_vectors_in_the_plane_percent": [0.0, 0.0], "principal_strains_in_the_plane_percent": [0.0, 0.0], "strain_along_the_growth_percent": 0.0, "mean_bonds_A": {"Nb–O": 1.998}, "mean_B_O_B_angles_degrees": {"in the plane": 180.0, "across the plane": 180.0}, "electronic_permittivity_r2scan": 5.73, "share_of_exact_exchange": 0.174, "orbitals_of_the_edges_r2scan": {"valence": {"O 2p": 1.0}, "conduction": {"Nb 4d": 1.0}}, "gap_eV": {"r²SCAN": 1.947, "HSE06": 2.828, "dielectric-dependent hybrid": 2.934, "that hybrid with spin–orbit coupling": 2.889}, "structure_before_relaxing_A": {"symbols": ["O", "O", "O", "O", "O", "O", "O", "O", "O", "O", "O", "O", "Nb", "Nb", "Nb", "Nb", "K", "K", "K", "K"], "cell": [[5.652, 0.0, 0.0], [0.0, 5.652, 0.0], [0.0, 0.0, 7.992]], "positions": [[1.2717, 1.5543, -0.199828], [4.0977, 1.2717, 0.199828], [1.5543, 4.3803, -0.199828], [4.3803, 4.0977, 0.199828], [0.28256, 0.0, 1.998], [2.54344, 2.826, 1.998], [1.2717, 1.5543, 4.195828], [4.0977, 1.2717, 3.796172], [1.5543, 4.3803, 4.195828], [4.3803, 4.0977, 3.796172], [-0.28256, 0.0, 5.994], [3.10856, 2.826, 5.994], [0.0, 0.0, 0.0], [2.826, 2.826, 0.0], [0.0, 0.0, 3.996], [2.826, 2.826, 3.996], [2.826, 0.0, 1.998], [0.0, 2.826, 1.998], [2.826, 0.0, 5.994], [0.0, 2.826, 5.994]]}, "structure_after_relaxing_A": {"symbols": ["O", "O", "O", "O", "O", "O", "O", "O", "O", "O", "O", "O", "Nb", "Nb", "Nb", "Nb", "K", "K", "K", "K"], "cell": [[5.652, 0.0, 0.0], [0.0, 5.652, 0.0], [0.0, 0.0, 7.992261]], "positions": [[1.413109, 1.412932, 7.992041], [4.239109, 1.413068, 0.00022], [1.412891, 4.238932, 7.992041], [4.238891, 4.239068, 0.00022], [-0.000508, -0.000347, 1.998065], [2.826508, 2.825653, 1.998065], [1.413109, 1.412932, 3.99635], [4.239109, 1.413068, 3.99591], [1.412891, 4.238932, 3.99635], [4.238891, 4.239068, 3.99591], [5.652508, 0.000347, 5.994196], [2.825492, 2.826347, 5.994196], [0.0, -0.0, 0.0], [2.826, 2.826, 0.0], [0.0, -0.0, 3.99613], [2.826, 2.826, 3.99613], [2.825328, -0.000307, 1.998065], [0.000672, 2.825693, 1.998065], [2.826672, 0.000307, 5.994196], [-0.000672, 2.826307, 5.994196]]}}, {"material": "LaGaO₃", "is_an_ordered_model_of_an_alloy": false, "strains_along_the_cell_vectors_in_the_plane_percent": [2.6, 2.6], "principal_strains_in_the_plane_percent": [2.6, 2.6], "strain_along_the_growth_percent": -2.21, "mean_bonds_A": {"Ga–O": 2.004}, "mean_B_O_B_angles_degrees": {"in the plane": 159.6, "across the plane": 154.6}, "electronic_permittivity_r2scan": 4.66, "share_of_exact_exchange": 0.215, "orbitals_of_the_edges_r2scan": {"valence": {"O 2p": 0.937, "La 5p": 0.014, "La 5d": 0.034, "La 4f": 0.01}, "conduction": {"O 2s": 0.249, "O 2p": 0.105, "Ga 4s": 0.51, "La 5s": 0.013, "La 6s": 0.08, "La 5d": 0.037, "La 4f": 0.006}}, "gap_eV": {"r²SCAN": 4.045, "HSE06": 5.065, "dielectric-dependent hybrid": 5.442, "that hybrid with spin–orbit coupling": 5.442}, "structure_before_relaxing_A": {"symbols": ["O", "O", "O", "O", "O", "O", "O", "O", "O", "O", "O", "O", "Ga", "Ga", "Ga", "Ga", "La", "La", "La", "La"], "cell": [[5.652, 0.0, 0.0], [0.0, 5.652, 0.0], [0.0, 0.0, 7.671139]], "positions": [[1.2717, 1.5543, -0.191801], [4.0977, 1.2717, 0.191801], [1.5543, 4.3803, -0.191801], [4.3803, 4.0977, 0.191801], [0.282567, 0.0, 1.917785], [2.543433, 2.826, 1.917785], [1.2717, 1.5543, 4.02737], [4.0977, 1.2717, 3.643769], [1.5543, 4.3803, 4.02737], [4.3803, 4.0977, 3.643769], [-0.282567, 0.0, 5.753354], [3.108567, 2.826, 5.753354], [0.0, 0.0, 0.0], [2.826, 2.826, 0.0], [0.0, 0.0, 3.835569], [2.826, 2.826, 3.835569], [2.826, 0.0, 1.917785], [0.0, 2.826, 1.917785], [2.826, 0.0, 5.753354], [0.0, 2.826, 5.753354]]}, "structure_after_relaxing_A": {"symbols": ["O", "O", "O", "O", "O", "O", "O", "O", "O", "O", "O", "O", "Ga", "Ga", "Ga", "Ga", "La", "La", "La", "La"], "cell": [[5.652, 0.0, 0.0], [0.0, 5.652, 0.0], [0.0, 0.0, 7.617828]], "positions": [[1.273269, 1.559259, 7.3205], [4.099269, 1.266741, 0.297328], [1.552731, 4.385259, 7.3205], [4.378731, 4.092741, 0.297328], [0.421937, 0.079535, 1.904457], [2.404063, 2.905535, 1.904457], [1.273269, 1.559259, 4.106242], [4.099269, 1.266741, 3.511586], [1.552731, 4.385259, 4.106242], [4.378731, 4.092741, 3.511586], [5.230063, -0.079535, 5.713371], [3.247937, 2.746465, 5.713371], [-0.0, -0.0, 0.0], [2.826, 2.826, 0.0], [0.0, -0.0, 3.808914], [2.826, 2.826, 3.808914], [2.856132, -0.154078, 1.904457], [-0.030132, 2.671922, 1.904457], [2.795868, 0.154078, 5.713371], [0.030132, 2.980078, 5.713371]]}}], "superlattice": {"thicknesses_A": {"KNbO₃": 22.0, "LaGaO₃": 24.8}, "atoms_held": [1, 3, 6, 8, 11, 14, 17, 20, 23, 26, 29, 31, 34, 36, 39, 42, 45, 48, 51, 53, 56, 59, 63, 66, 70, 73, 76, 79, 82, 85, 89, 92, 95, 98, 102, 105, 108, 111, 115, 118], "structure_before_relaxing_A": {"symbols": ["O", "O", "O", "O", "O", "O", "O", "O", "O", "O", "O", "O", "O", "O", "O", "O", "O", "O", "O", "O", "O", "O", "O", "O", "O", "O", "O", "O", "O", "O", "O", "O", "O", "Nb", "Nb", "Nb", "Nb", "Nb", "Nb", "Nb", "Nb", "Nb", "Nb", "Nb", "K", "K", "K", "K", "K", "K", "K", "K", "K", "K", "K", "O", "O", "O", "O", "O", "O", "O", "O", "O", "O", "O", "O", "O", "O", "O", "O", "O", "O", "O", "O", "O", "O", "O", "O", "O", "O", "O", "O", "O", "O", "O", "O", "O", "O", "O", "O", "O", "O", "O", "Ga", "Ga", "Ga", "Ga", "Ga", "Ga", "Ga", "Ga", "Ga", "Ga", "Ga", "Ga", "Ga", "La", "La", "La", "La", "La", "La", "La", "La", "La", "La", "La", "La", "La"], "cell": [[5.652, 0.0, 0.0], [0.0, 5.652, 0.0], [0.0, 0.0, 46.736659]], "positions": [[1.413109, 1.412932, 46.736439], [1.413109, 1.412932, 7.992041], [1.413109, 1.412932, 15.984302], [4.239109, 1.413068, 7.992481], [4.239109, 1.413068, 15.984742], [1.412891, 4.238932, 46.736439], [1.412891, 4.238932, 7.992041], [1.412891, 4.238932, 15.984302], [4.238891, 4.239068, 7.992481], [4.238891, 4.239068, 15.984742], [5.651492, 5.651653, 1.998065], [5.651492, 5.651653, 9.990326], [5.651492, 5.651653, 17.982587], [2.826508, 2.825653, 1.998065], [2.826508, 2.825653, 9.990326], [2.826508, 2.825653, 17.982587], [1.413109, 1.412932, 3.99635], [1.413109, 1.412932, 11.988611], [1.413109, 1.412932, 19.980872], [4.239109, 1.413068, 3.99591], [4.239109, 1.413068, 11.988171], [4.239109, 1.413068, 19.980432], [1.412891, 4.238932, 3.99635], [1.412891, 4.238932, 11.988611], [1.412891, 4.238932, 19.980872], [4.238891, 4.239068, 3.99591], [4.238891, 4.239068, 11.988171], [4.238891, 4.239068, 19.980432], [0.000508, 0.000347, 5.994196], [0.000508, 0.000347, 13.986457], [2.825492, 2.826347, 5.994196], [2.825492, 2.826347, 13.986457], [2.825492, 2.826347, 21.978718], [-0.0, -0.0, 0.0], [-0.0, -0.0, 7.992261], [-0.0, -0.0, 15.984522], [2.826, 2.826, 7.992261], [2.826, 2.826, 15.984522], [-0.0, -0.0, 3.99613], [-0.0, -0.0, 11.988391], [-0.0, -0.0, 19.980652], [2.826, 2.826, 3.99613], [2.826, 2.826, 11.988391], [2.826, 2.826, 19.980652], [2.825328, 5.651693, 1.998065], [2.825328, 5.651693, 9.990326], [2.825328, 5.651693, 17.982587], [0.000672, 2.825693, 1.998065], [0.000672, 2.825693, 9.990326], [0.000672, 2.825693, 17.982587], [2.826672, 0.000307, 5.994196], [2.826672, 0.000307, 13.986457], [5.651328, 2.826307, 5.994196], [5.651328, 2.826307, 13.986457], [5.651328, 2.826307, 21.978718], [1.273269, 1.559259, 23.585847], [1.273269, 1.559259, 31.203675], [1.273269, 1.559259, 38.821503], [4.099269, 1.266741, 24.180503], [4.099269, 1.266741, 31.798331], [4.099269, 1.266741, 39.416159], [4.099269, 1.266741, 0.297328], [1.552731, 4.385259, 23.585847], [1.552731, 4.385259, 31.203675], [1.552731, 4.385259, 38.821503], [4.378731, 4.092741, 24.180503], [4.378731, 4.092741, 31.798331], [4.378731, 4.092741, 39.416159], [4.378731, 4.092741, 0.297328], [0.421937, 0.079535, 25.787632], [0.421937, 0.079535, 33.40546], [0.421937, 0.079535, 41.023288], [2.404063, 2.905535, 25.787632], [2.404063, 2.905535, 33.40546], [2.404063, 2.905535, 41.023288], [1.273269, 1.559259, 27.989417], [1.273269, 1.559259, 35.607245], [1.273269, 1.559259, 43.225073], [4.099269, 1.266741, 27.394761], [4.099269, 1.266741, 35.012589], [4.099269, 1.266741, 42.630417], [1.552731, 4.385259, 27.989417], [1.552731, 4.385259, 35.607245], [1.552731, 4.385259, 43.225073], [4.378731, 4.092741, 27.394761], [4.378731, 4.092741, 35.012589], [4.378731, 4.092741, 42.630417], [5.230063, 5.572465, 21.978718], [5.230063, 5.572465, 29.596546], [5.230063, 5.572465, 37.214374], [5.230063, 5.572465, 44.832202], [3.247937, 2.746465, 29.596546], [3.247937, 2.746465, 37.214374], [3.247937, 2.746465, 44.832202], [-0.0, -0.0, 23.883175], [-0.0, -0.0, 31.501003], [-0.0, -0.0, 39.118831], [2.826, 2.826, 23.883175], [2.826, 2.826, 31.501003], [2.826, 2.826, 39.118831], [2.826, 2.826, 0.0], [-0.0, -0.0, 27.692089], [-0.0, -0.0, 35.309917], [-0.0, -0.0, 42.927745], [2.826, 2.826, 27.692089], [2.826, 2.826, 35.309917], [2.826, 2.826, 42.927745], [2.856132, 5.497922, 25.787632], [2.856132, 5.497922, 33.40546], [2.856132, 5.497922, 41.023288], [5.621868, 2.671922, 25.787632], [5.621868, 2.671922, 33.40546], [5.621868, 2.671922, 41.023288], [2.795868, 0.154078, 21.978718], [2.795868, 0.154078, 29.596546], [2.795868, 0.154078, 37.214374], [2.795868, 0.154078, 44.832202], [0.030132, 2.980078, 29.596546], [0.030132, 2.980078, 37.214374], [0.030132, 2.980078, 44.832202]]}, "structure_after_relaxing_A": {"symbols": ["O", "O", "O", "O", "O", "O", "O", "O", "O", "O", "O", "O", "O", "O", "O", "O", "O", "O", "O", "O", "O", "O", "O", "O", "O", "O", "O", "O", "O", "O", "O", "O", "O", "Nb", "Nb", "Nb", "Nb", "Nb", "Nb", "Nb", "Nb", "Nb", "Nb", "Nb", "K", "K", "K", "K", "K", "K", "K", "K", "K", "K", "K", "O", "O", "O", "O", "O", "O", "O", "O", "O", "O", "O", "O", "O", "O", "O", "O", "O", "O", "O", "O", "O", "O", "O", "O", "O", "O", "O", "O", "O", "O", "O", "O", "O", "O", "O", "O", "O", "O", "O", "Ga", "Ga", "Ga", "Ga", "Ga", "Ga", "Ga", "Ga", "Ga", "Ga", "Ga", "Ga", "Ga", "La", "La", "La", "La", "La", "La", "La", "La", "La", "La", "La", "La", "La"], "cell": [[5.652, 0.0, 0.0], [0.0, 5.652, 0.0], [0.0, 0.0, 46.736659]], "positions": [[1.412927, 1.407255, 46.483506], [1.413109, 1.412932, 7.992041], [1.412076, 1.409021, 15.969247], [4.239109, 1.413068, 7.992481], [4.240692, 1.409702, 15.999926], [1.399494, 4.26123, 46.472871], [1.412891, 4.238932, 7.992041], [1.41249, 4.235668, 15.969895], [4.238891, 4.239068, 7.992481], [4.240678, 4.234734, 16.000357], [5.750566, 5.654501, 1.997744], [5.651492, 5.651653, 9.990326], [5.703893, 5.644905, 17.98514], [2.751129, 2.83888, 2.016783], [2.826508, 2.825653, 9.990326], [2.770233, 2.81725, 17.979608], [1.405439, 1.412959, 4.024051], [1.413109, 1.412932, 11.988611], [1.464988, 1.355236, 20.108044], [4.247548, 1.412679, 3.969041], [4.239109, 1.413068, 11.988171], [4.236677, 1.389226, 19.918224], [1.405976, 4.253533, 4.027972], [1.412891, 4.238932, 11.988611], [1.46077, 4.269465, 20.104571], [4.246366, 4.254916, 3.971681], [4.238891, 4.239068, 11.988171], [4.232253, 4.244027, 19.914973], [-0.013158, 0.004863, 6.0002], [0.000508, 0.000347, 13.986457], [2.836938, 2.829206, 6.005782], [2.825492, 2.826347, 13.986457], [2.994779, 2.819443, 21.906696], [-0.048276, 0.029217, 0.102959], [0.0, 0.0, 7.992261], [0.0049, -0.003065, 15.977832], [2.826, 2.826, 7.992261], [2.822695, 2.822766, 15.982543], [0.009631, 0.009623, 4.057584], [0.0, 0.0, 11.988391], [0.003877, -0.014495, 19.988038], [2.823729, 2.83668, 3.930569], [2.826, 2.826, 11.988391], [2.858827, 2.811509, 19.994384], [2.824599, 5.667695, 2.006822], [2.825328, 5.651693, 9.990326], [2.829314, 5.644057, 17.960465], [-0.003296, 2.843748, 2.009997], [0.000672, 2.825693, 9.990326], [0.004768, 2.818481, 17.970008], [2.829178, 0.004067, 5.998518], [2.826672, 0.000307, 13.986457], [5.649995, 2.830075, 5.998529], [5.651328, 2.826307, 13.986457], [5.674636, 2.804482, 22.041669], [1.533351, 1.303585, 23.705622], [1.273269, 1.559259, 31.203675], [1.274467, 1.556271, 38.82505], [4.221208, 1.352055, 24.100511], [4.099269, 1.266741, 31.798331], [4.100428, 1.264792, 39.416826], [4.283309, 1.442203, 0.04657], [1.518922, 4.298428, 23.707566], [1.552731, 4.385259, 31.203675], [1.551882, 4.381432, 38.822265], [4.230065, 4.251142, 24.106677], [4.378731, 4.092741, 31.798331], [4.37769, 4.090541, 39.416851], [4.23365, 4.286093, 0.031178], [0.374766, 0.064105, 25.807007], [0.421937, 0.079535, 33.40546], [0.413401, 0.074118, 41.008735], [2.436033, 2.864278, 25.805654], [2.404063, 2.905535, 33.40546], [2.414993, 2.907746, 41.020412], [1.25593, 1.581824, 27.976124], [1.273269, 1.559259, 35.607245], [1.22747, 1.593191, 43.190948], [4.086712, 1.253639, 27.40978], [4.099269, 1.266741, 35.012589], [4.059105, 1.220442, 42.65808], [1.589783, 4.416101, 27.975997], [1.552731, 4.385259, 35.607245], [1.596609, 4.424873, 43.197645], [4.421801, 4.055869, 27.39107], [4.378731, 4.092741, 35.012589], [4.422969, 4.046941, 42.668227], [5.422322, 5.633644, 21.913482], [5.233076, 5.566489, 29.597214], [5.230063, 5.572465, 37.214374], [5.332867, 5.624841, 44.788824], [3.2467, 2.7484, 29.600088], [3.247937, 2.746465, 37.214374], [3.167926, 2.761842, 44.821511], [0.042506, -0.039522, 23.898507], [0.0, 0.0, 31.501003], [-0.001346, -0.005122, 39.108706], [2.817361, 2.79445, 23.90253], [2.826, 2.826, 31.501003], [2.82707, 2.821008, 39.113986], [2.830822, 2.863096, 0.050845], [-0.011315, 0.011925, 27.695398], [0.0, 0.0, 35.309917], [0.019455, -0.021482, 42.894694], [2.842313, 2.837925, 27.695509], [2.826, 2.826, 35.309917], [2.802971, 2.809646, 42.926778], [2.821204, 5.556314, 25.793947], [2.856132, 5.497922, 33.40546], [2.857487, 5.479151, 41.016771], [5.634618, 2.711904, 25.733016], [5.621868, 2.671922, 33.40546], [5.621666, 2.654226, 41.017502], [2.855525, -0.023148, 22.190523], [2.79305, 0.166629, 29.596996], [2.795868, 0.154078, 37.214374], [2.828109, 0.098021, 44.832994], [0.034387, 2.988514, 29.579437], [0.030132, 2.980078, 37.214374], [-0.02116, 2.903588, 44.836878]]}}, "run_times": ["r²SCAN relaxation of a strained layer in the DFT code, 4 runs (20 atoms): 16 to 108 s each on 16 vCPUs (AMD EPYC, Intel Xeon).", "r²SCAN bands and permittivity of a strained layer in the DFT code, 2 runs (20 atoms): 78 to 168 s each on 16 vCPUs (Intel Xeon).", "r²SCAN, HSE06, dielectric-dependent hybrid and spin–orbit levels of a strained layer in the DFT code, 2 runs (20 atoms): 92 to 171 s each on 16 vCPUs (AMD EPYC, Intel Xeon).", "r²SCAN relaxation of the superlattice (120 atoms): 293 s on 16 vCPUs (Intel Xeon)."]}